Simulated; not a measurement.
{"material": "amorphous La₀.₈Dy₀.₂O₁.₅ on 4H-SiC", "family": "amorphous insulators on GaN and silicon carbide", "design": {"channel": "4H-SiC", "host": "La", "guest": "Dy", "share": 0.2, "nitrogen": 0}, "what": "one periodic stack of amorphous La₀.₈Dy₀.₂O₁.₅ and 4H-SiC(0001), with two interfaces", "formula": "Dy7La27C120H24O63Si120", "method": "Quenched from the melt with the learned potential PET-MAD, and partly relaxed in r²SCAN (our DFT code) with the channel's inner planes held. The barriers use this stack's line-up, HSE06 edges for the channel, and dielectric-dependent PBE0 edges for the vibrating glass. The channel is two mirrored halves, whose backs are capped with hydrogen and face each other across a gap.", "check_against_measurements": {"summary": "Barriers for holes were compared with 18 photoemission values from three groups, mostly of simple oxides on GaN. A change of insulator within one group's values was 0.63 eV off, against 1.03 eV for predicting no change, but among the metal oxides alone it was hardly better than predicting no change. Barriers for electrons failed the same check (1.6 eV off, no better than no change), and oxynitrides, the interface's own dipole and the other properties are unchecked.", "properties": {"barrier for holes": {"bar": "missed, with an error in a change of 0.63 eV, where 0.5 was allowed and predicting no change gives 1.03", "least_change_taken_as_resolved": "0.65 eV"}}, "failed": {"barrier for electrons": "an error in a change of 1.63 eV, against a bar of 0.50 and 1.60 for predicting no change"}}, "known_limit": "Against 12 measured cases on GaN and SiC, ten of this method's conduction edges were within about 0.8 eV, as often high as low. MgO's was about 3 eV too low, and that of an oxide of Al and Ti 1.5 eV too high. So a change in the barrier for electrons between insulators was no better than predicting none. Where our DFT code holds a lanthanide's 4f shell in the core, it uses pslibrary's PAW files with an added f projector. That projector was set by agreement with VASP, so a repeat in VASP isn't wholly independent.", "caveats": ["The learned potential treated Dy as Y. DFT has Dy with its 4f shell in the core, so the edges leave out any 4f levels.", "By our own rule, a cell is partly crystallised if its cations' strongest Bragg peak is over half a perfect crystal's. Glassy ones have 0.15 to 0.4 of it, and some lie between.", "The hybrid's gaps of these glasses can miss those of real films by about 2 eV either way. Silica's is 9.9 eV against a measured 8.9 (Afanas'ev and Stesmans, 2000), and MgO's barriers on GaN are 2.3 eV for holes and 0.1 for electrons, against a measured 1.2 and 2.8 (Supardan and colleagues, 2019)."], "caution": "Some of these results are doubtful; see the notes after them.", "quench_ps": 13.8, "partly_crystallised": false, "strongest_bragg_peak_of_the_cations": 0.484, "barriers_ev": {"electrons": -0.119, "holes": 1.969}, "r2scan_gap_at_one_k_point_ev": 0.9, "largest_force_left_ev_angstrom": 0.257, "structure_from_learned_potential": {"lattice_angstrom": [[9.228, 5.328, 0.0], [-9.228, 5.328, 0.0], [0.0, 0.0, 46.151]], "sites_fractional": [["Si", 0.9937, 0.4975, 0.5956], ["Si", 0.1646, 0.8329, 0.5958], ["Si", 0.0003, 0.0076, 0.5938], ["Si", 0.1628, 0.3339, 0.5945], ["Si", 0.3322, 0.666, 0.5944], ["Si", 0.3345, 0.1693, 0.5959], ["Si", 0.4976, 0.5015, 0.5953], ["Si", 0.6705, 0.8346, 0.5939], ["Si", 0.4979, 0.9986, 0.5877], ["Si", 0.6619, 0.3333, 0.5934], ["Si", 0.8311, 0.6663, 0.5939], ["Si", 0.821, 0.1608, 0.5933], ["C", 0.1638, 0.6654, 0.5812], ["C", 0.3297, 0.0005, 0.5805], ["C", 0.1695, 0.1704, 0.5806], ["C", 0.3309, 0.4997, 0.5805], ["C", 0.5004, 0.8314, 0.5798], ["C", 0.497, 0.335, 0.5805], ["C", 0.6643, 0.6656, 0.5802], ["C", 0.8317, 0.0011, 0.5793], ["C", 0.6622, 0.1683, 0.5781], ["C", 0.8306, 0.4991, 0.5802], ["C", 0.9994, 0.8361, 0.5811], ["C", 0.9937, 0.3302, 0.5812], ["Si", 0.1656, 0.666, 0.5401], ["Si", 0.3323, 0.0002, 0.5392], ["Si", 0.1677, 0.1677, 0.5397], ["Si", 0.3328, 0.4996, 0.5397], ["Si", 0.5001, 0.8327, 0.5388], ["Si", 0.4991, 0.334, 0.5397], ["Si", 0.6661, 0.6661, 0.5395], ["Si", 0.8333, 0.0001, 0.5391], ["Si", 0.6663, 0.1673, 0.5381], ["Si", 0.8331, 0.5, 0.5395], ["Si", 1.0, 0.8337, 0.5399], ["Si", 0.9991, 0.3329, 0.5399], ["C", 0.1667, 0.5, 0.5257], ["C", 0.3333, 0.8333, 0.5257], ["C", 0.1667, 1.0, 0.5257], ["C", 0.3333, 0.3333, 0.5257], ["C", 0.5, 0.6667, 0.5257], ["C", 0.5, 0.1667, 0.5257], ["C", 0.6667, 0.5, 0.5257], ["C", 0.8333, 0.8333, 0.5257], ["C", 0.6667, 1.0, 0.5257], ["C", 0.8333, 0.3333, 0.5257], ["C", 0.0, 0.6667, 0.5257], ["C", 0.0, 0.1667, 0.5257], ["Si", 0.1667, 0.5, 0.4847], ["Si", 0.3333, 0.8333, 0.4847], ["Si", 0.1667, 1.0, 0.4847], ["Si", 0.3333, 0.3333, 0.4847], ["Si", 0.5, 0.6667, 0.4847], ["Si", 0.5, 0.1667, 0.4847], ["Si", 0.6667, 0.5, 0.4847], ["Si", 0.8333, 0.8333, 0.4847], ["Si", 0.6667, 1.0, 0.4847], ["Si", 0.8333, 0.3333, 0.4847], ["Si", 0.0, 0.6667, 0.4847], ["Si", 0.0, 0.1667, 0.4847], ["C", 0.1667, 0.6667, 0.471], ["C", 0.3333, 0.0, 0.471], ["C", 0.1667, 0.1667, 0.471], ["C", 0.3333, 0.5, 0.471], ["C", 0.5, 0.8333, 0.471], ["C", 0.5, 0.3333, 0.471], ["C", 0.6667, 0.6667, 0.471], ["C", 0.8333, 0.0, 0.471], ["C", 0.6667, 0.1667, 0.471], ["C", 0.8333, 0.5, 0.471], ["C", 0.0, 0.8333, 0.471], ["C", 0.0, 0.3333, 0.471], ["Si", 0.1667, 0.6667, 0.4301], ["Si", 0.3333, 0.0, 0.4301], ["Si", 0.1667, 0.1667, 0.4301], ["Si", 0.3333, 0.5, 0.4301], ["Si", 0.5, 0.8333, 0.4301], ["Si", 0.5, 0.3333, 0.4301], ["Si", 0.6667, 0.6667, 0.4301], ["Si", 0.8333, 0.0, 0.4301], ["Si", 0.6667, 0.1667, 0.4301], ["Si", 0.8333, 0.5, 0.4301], ["Si", 0.0, 0.8333, 0.4301], ["Si", 0.0, 0.3333, 0.4301], ["C", 1.0, 0.5, 0.4166], ["C", 0.1667, 0.8333, 0.4166], ["C", 0.0, 0.0, 0.4166], ["C", 0.1667, 0.3333, 0.4166], ["C", 0.3333, 0.6667, 0.4166], ["C", 0.3333, 0.1667, 0.4166], ["C", 0.5, 0.5, 0.4166], ["C", 0.6667, 0.8333, 0.4166], ["C", 0.5, 1.0, 0.4166], ["C", 0.6667, 0.3333, 0.4166], ["C", 0.8333, 0.6667, 0.4166], ["C", 0.8333, 0.1667, 0.4166], ["Si", 1.0, 0.5, 0.3756], ["Si", 0.1667, 0.8333, 0.3756], ["Si", 0.0, 0.0, 0.3756], ["Si", 0.1667, 0.3333, 0.3756], ["Si", 0.3333, 0.6667, 0.3756], ["Si", 0.3333, 0.1667, 0.3756], ["Si", 0.5, 0.5, 0.3756], ["Si", 0.6667, 0.8333, 0.3756], ["Si", 0.5, 1.0, 0.3756], ["Si", 0.6667, 0.3333, 0.3756], ["Si", 0.8333, 0.6667, 0.3756], ["Si", 0.8333, 0.1667, 0.3756], ["C", 0.1667, 0.6667, 0.3619], ["C", 0.3333, 0.0, 0.3619], ["C", 0.1667, 0.1667, 0.3619], ["C", 0.3333, 0.5, 0.3619], ["C", 0.5, 0.8333, 0.3619], ["C", 0.5, 0.3333, 0.3619], ["C", 0.6667, 0.6667, 0.3619], ["C", 0.8333, 0.0, 0.3619], ["C", 0.6667, 0.1667, 0.3619], ["C", 0.8333, 0.5, 0.3619], ["C", 0.0, 0.8333, 0.3619], ["C", 0.0, 0.3333, 0.3619], ["H", 0.1667, 0.6667, 0.3387], ["H", 0.3333, 0.0, 0.3387], ["H", 0.1667, 0.1667, 0.3387], ["H", 0.3333, 0.5, 0.3387], ["H", 0.5, 0.8333, 0.3387], ["H", 0.5, 0.3333, 0.3387], ["H", 0.6667, 0.6667, 0.3387], ["H", 0.8333, 0.0, 0.3387], ["H", 0.6667, 0.1667, 0.3387], ["H", 0.8333, 0.5, 0.3387], ["H", 0.0, 0.8333, 0.3387], ["H", 0.0, 0.3333, 0.3387], ["Si", 0.0028, 0.5011, 0.9996], ["Si", 0.1718, 0.8399, 0.9976], ["Si", 0.9989, 0.9967, 0.9996], ["Si", 0.1653, 0.3341, 0.0001], ["Si", 0.3377, 0.6673, 0.9981], ["Si", 0.3333, 0.1772, 0.0006], ["Si", 0.5135, 0.5062, 0.0004], ["Si", 0.671, 0.8341, 0.9992], ["Si", 0.5015, 0.0028, 0.9996], ["Si", 0.6629, 0.3308, 1.0], ["Si", 0.8394, 0.6624, 0.0004], ["Si", 0.8338, 0.1655, 0.9987], ["C", 0.1712, 0.6706, 0.012], ["C", 0.3354, 0.0061, 0.0126], ["C", 0.1625, 0.1663, 0.0137], ["C", 0.3379, 0.5007, 0.0122], ["C", 0.5025, 0.8341, 0.0123], ["C", 0.502, 0.3366, 0.0146], ["C", 0.6754, 0.6717, 0.0139], ["C", 0.8347, 0.0006, 0.013], ["C", 0.6685, 0.1663, 0.0133], ["C", 0.8339, 0.4957, 0.0138], ["C", 0.004, 0.8335, 0.013], ["C", 0.9996, 0.3332, 0.0132], ["Si", 0.1677, 0.6678, 0.0538], ["Si", 0.3334, 0.0009, 0.054], ["Si", 0.1655, 0.1664, 0.0546], ["Si", 0.3341, 0.5002, 0.054], ["Si", 0.5003, 0.8333, 0.054], ["Si", 0.5004, 0.3339, 0.0549], ["Si", 0.6683, 0.6678, 0.0547], ["Si", 0.8335, 0.0001, 0.0543], ["Si", 0.6672, 0.1666, 0.0543], ["Si", 0.8333, 0.499, 0.0546], ["Si", 0.001, 0.8334, 0.0542], ["Si", 0.9994, 0.333, 0.0544], ["C", 0.1667, 0.5, 0.0681], ["C", 0.3333, 0.8333, 0.0681], ["C", 0.1667, 1.0, 0.0681], ["C", 0.3333, 0.3333, 0.0681], ["C", 0.5, 0.6667, 0.0681], ["C", 0.5, 0.1667, 0.0681], ["C", 0.6667, 0.5, 0.0681], ["C", 0.8333, 0.8333, 0.0681], ["C", 0.6667, 1.0, 0.0681], ["C", 0.8333, 0.3333, 0.0681], ["C", 0.0, 0.6667, 0.0681], ["C", 0.0, 0.1667, 0.0681], ["Si", 0.1667, 0.5, 0.1091], ["Si", 0.3333, 0.8333, 0.1091], ["Si", 0.1667, 1.0, 0.1091], ["Si", 0.3333, 0.3333, 0.1091], ["Si", 0.5, 0.6667, 0.1091], ["Si", 0.5, 0.1667, 0.1091], ["Si", 0.6667, 0.5, 0.1091], ["Si", 0.8333, 0.8333, 0.1091], ["Si", 0.6667, 1.0, 0.1091], ["Si", 0.8333, 0.3333, 0.1091], ["Si", 0.0, 0.6667, 0.1091], ["Si", 0.0, 0.1667, 0.1091], ["C", 0.1667, 0.6667, 0.1228], ["C", 0.3333, 0.0, 0.1228], ["C", 0.1667, 0.1667, 0.1228], ["C", 0.3333, 0.5, 0.1228], ["C", 0.5, 0.8333, 0.1228], ["C", 0.5, 0.3333, 0.1228], ["C", 0.6667, 0.6667, 0.1228], ["C", 0.8333, 0.0, 0.1228], ["C", 0.6667, 0.1667, 0.1228], ["C", 0.8333, 0.5, 0.1228], ["C", 0.0, 0.8333, 0.1228], ["C", 0.0, 0.3333, 0.1228], ["Si", 0.1667, 0.6667, 0.1637], ["Si", 0.3333, 0.0, 0.1637], ["Si", 0.1667, 0.1667, 0.1637], ["Si", 0.3333, 0.5, 0.1637], ["Si", 0.5, 0.8333, 0.1637], ["Si", 0.5, 0.3333, 0.1637], ["Si", 0.6667, 0.6667, 0.1637], ["Si", 0.8333, 0.0, 0.1637], ["Si", 0.6667, 0.1667, 0.1637], ["Si", 0.8333, 0.5, 0.1637], ["Si", 0.0, 0.8333, 0.1637], ["Si", 0.0, 0.3333, 0.1637], ["C", 1.0, 0.5, 0.1772], ["C", 0.1667, 0.8333, 0.1772], ["C", 0.0, 0.0, 0.1772], ["C", 0.1667, 0.3333, 0.1772], ["C", 0.3333, 0.6667, 0.1772], ["C", 0.3333, 0.1667, 0.1772], ["C", 0.5, 0.5, 0.1772], ["C", 0.6667, 0.8333, 0.1772], ["C", 0.5, 1.0, 0.1772], ["C", 0.6667, 0.3333, 0.1772], ["C", 0.8333, 0.6667, 0.1772], ["C", 0.8333, 0.1667, 0.1772], ["Si", 1.0, 0.5, 0.2182], ["Si", 0.1667, 0.8333, 0.2182], ["Si", 0.0, 0.0, 0.2182], ["Si", 0.1667, 0.3333, 0.2182], ["Si", 0.3333, 0.6667, 0.2182], ["Si", 0.3333, 0.1667, 0.2182], ["Si", 0.5, 0.5, 0.2182], ["Si", 0.6667, 0.8333, 0.2182], ["Si", 0.5, 1.0, 0.2182], ["Si", 0.6667, 0.3333, 0.2182], ["Si", 0.8333, 0.6667, 0.2182], ["Si", 0.8333, 0.1667, 0.2182], ["C", 0.1667, 0.6667, 0.2319], ["C", 0.3333, 0.0, 0.2319], ["C", 0.1667, 0.1667, 0.2319], ["C", 0.3333, 0.5, 0.2319], ["C", 0.5, 0.8333, 0.2319], ["C", 0.5, 0.3333, 0.2319], ["C", 0.6667, 0.6667, 0.2319], ["C", 0.8333, 0.0, 0.2319], ["C", 0.6667, 0.1667, 0.2319], ["C", 0.8333, 0.5, 0.2319], ["C", 0.0, 0.8333, 0.2319], ["C", 0.0, 0.3333, 0.2319], ["H", 0.1667, 0.6667, 0.2551], ["H", 0.3333, 0.0, 0.2551], ["H", 0.1667, 0.1667, 0.2551], ["H", 0.3333, 0.5, 0.2551], ["H", 0.5, 0.8333, 0.2551], ["H", 0.5, 0.3333, 0.2551], ["H", 0.6667, 0.6667, 0.2551], ["H", 0.8333, 0.0, 0.2551], ["H", 0.6667, 0.1667, 0.2551], ["H", 0.8333, 0.5, 0.2551], ["H", 0.0, 0.8333, 0.2551], ["H", 0.0, 0.3333, 0.2551], ["La", 0.9594, 0.6784, 0.7322], ["O", 0.7219, 0.4716, 0.7232], ["O", 0.1728, 0.6701, 0.7335], ["La", 0.3827, 0.8224, 0.8571], ["O", 0.3745, 0.8785, 0.9054], ["O", 0.6793, 0.8356, 0.9631], ["La", 0.4195, 0.8316, 0.7311], ["O", 0.3578, 0.0463, 0.8459], ["Dy", 0.5294, 0.7023, 0.662], ["La", 0.8238, 0.7771, 0.9332], ["O", 0.0006, 0.0314, 0.6283], ["O", 0.1819, 0.8531, 0.9618], ["O", 0.8489, 0.1989, 0.7401], ["O", 0.6905, 0.2301, 0.6835], ["La", 0.6382, 0.2137, 0.8593], ["O", 0.851, 0.6494, 0.9653], ["La", 0.5953, 0.7718, 0.7922], ["O", 0.3748, 0.5213, 0.6916], ["La", 0.0007, 0.9197, 0.7958], ["La", 0.6066, 0.9458, 0.9278], ["La", 0.3774, 0.0909, 0.9324], ["O", 0.5938, 0.5508, 0.7782], ["O", 0.9871, 0.4978, 0.9004], ["O", 0.5729, 0.3865, 0.8412], ["Dy", 0.3087, 0.3272, 0.6594], ["O", 0.3533, 0.3464, 0.7413], ["O", 0.672, 0.2642, 0.7814], ["O", 0.2883, 0.2536, 0.9042], ["La", 0.3326, 0.3898, 0.7924], ["Dy", 0.2074, 0.1276, 0.8631], ["O", 0.1763, 0.8384, 0.6306], ["O", 0.6778, 0.8357, 0.6287], ["O", 0.9844, 0.4929, 0.6308], ["La", 0.9137, 0.8591, 0.6627], ["O", 0.4295, 0.6388, 0.8287], ["O", 0.0432, 0.4388, 0.6892], ["O", 0.9872, 0.698, 0.6832], ["O", 0.245, 0.1179, 0.7817], ["La", 0.0831, 0.4379, 0.8623], ["O", 0.7764, 0.1414, 0.6273], ["O", 0.1571, 0.1998, 0.695], ["O", 0.6446, 0.3198, 0.965], ["O", 0.6851, 0.6531, 0.6849], ["La", 0.1862, 0.6365, 0.7893], ["O", 0.7759, 0.7513, 0.824], ["La", 0.1715, 0.4217, 0.7268], ["La", 0.0287, 0.1527, 0.9293], ["O", 0.3432, 0.6619, 0.962], ["O", 0.8608, 0.3511, 0.8346], ["Dy", 0.8385, 0.9882, 0.7314], ["O", 0.6482, 0.7541, 0.8963], ["O", 0.3461, 0.1722, 0.6314], ["Dy", 0.2456, 0.1193, 0.7325], ["O", 0.9884, 0.9848, 0.9635], ["La", 0.7547, 0.5209, 0.8081], ["La", 0.4377, 0.0859, 0.7952], ["La", 0.1756, 0.6736, 0.9303], ["O", 0.1589, 0.3353, 0.6301], ["O", 0.5956, 0.1874, 0.9069], ["O", 0.6509, 0.318, 0.6283], ["O", 0.5437, 0.5239, 0.9654], ["O", 0.8225, 0.9936, 0.6851], ["O", 0.0136, 0.9273, 0.7381], ["O", 0.1046, 0.3815, 0.7834], ["O", 0.007, 0.5008, 0.9641], ["O", 0.4402, 0.852, 0.6799], ["La", 0.8629, 0.2102, 0.7939], ["O", 0.6297, 0.0005, 0.8379], ["O", 0.1645, 0.6546, 0.8393], ["O", 0.4346, 0.0782, 0.7347], ["O", 0.8283, 0.6622, 0.6288], ["O", 0.501, 0.0061, 0.964], ["O", 0.8279, 0.1147, 0.9], ["La", 0.1715, 0.6619, 0.6637], ["O", 0.3267, 0.2054, 0.9659], ["O", 0.6247, 0.7984, 0.7368], ["O", 0.1579, 0.3359, 0.9641], ["Dy", 0.6745, 0.2515, 0.7315], ["O", 0.2985, 0.5634, 0.8929], ["La", 0.3632, 0.4625, 0.937], ["La", 0.7703, 0.4852, 0.6659], ["La", 0.9368, 0.2217, 0.6648], ["O", 0.8311, 0.9812, 0.7809], ["O", 0.9831, 0.6821, 0.7837], ["La", 0.8101, 0.9381, 0.8622], ["O", 0.0185, 0.0616, 0.8349], ["O", 0.2623, 0.34, 0.8443], ["O", 0.3469, 0.6735, 0.6293], ["O", 0.3647, 0.5999, 0.7607], ["O", 0.4895, 0.502, 0.6309], ["O", 0.4056, 0.8653, 0.7849], ["Dy", 0.5544, 0.5576, 0.7284], ["La", 0.4748, 0.5239, 0.8651], ["O", 0.8329, 0.1593, 0.9626], ["La", 0.8126, 0.3389, 0.9338], ["La", 0.5313, 0.0736, 0.6526], ["O", 0.0067, 0.9703, 0.8956]]}, "structure_after_r2scan": {"lattice_angstrom": [[9.228, 5.328, 0.0], [-9.228, 5.328, 0.0], [0.0, 0.0, 46.151]], "sites_fractional": [["Si", 0.9938, 0.4958, 0.5955], ["Si", 0.1657, 0.8315, 0.5962], ["Si", 0.0001, 0.0058, 0.5942], ["Si", 0.1654, 0.3329, 0.5946], ["Si", 0.33, 0.6634, 0.5947], ["Si", 0.3341, 0.1694, 0.595], ["Si", 0.4984, 0.5009, 0.5957], ["Si", 0.6712, 0.8327, 0.5944], ["Si", 0.4978, 0.9971, 0.5833], ["Si", 0.6624, 0.3335, 0.5932], ["Si", 0.8306, 0.6645, 0.5941], ["Si", 0.8196, 0.1583, 0.5937], ["C", 0.1636, 0.6644, 0.5814], ["C", 0.3306, 0.9995, 0.5806], ["C", 0.1684, 0.1684, 0.5805], ["C", 0.3316, 0.4994, 0.5807], ["C", 0.4998, 0.8302, 0.5804], ["C", 0.4975, 0.3349, 0.5805], ["C", 0.6644, 0.6647, 0.5803], ["C", 0.8314, 0.9995, 0.5797], ["C", 0.6621, 0.1674, 0.5781], ["C", 0.831, 0.4983, 0.5802], ["C", 0.0001, 0.835, 0.5817], ["C", 0.9943, 0.3283, 0.5818], ["Si", 0.165, 0.6653, 0.5401], ["Si", 0.3319, 0.0001, 0.5385], ["Si", 0.1675, 0.1677, 0.5396], ["Si", 0.3326, 0.4993, 0.5398], ["Si", 0.5002, 0.8316, 0.5384], ["Si", 0.4993, 0.3346, 0.5397], ["Si", 0.6664, 0.6659, 0.5397], ["Si", 0.8336, 0.9997, 0.5393], ["Si", 0.667, 0.1679, 0.5376], ["Si", 0.833, 0.5001, 0.5396], ["Si", 0.9998, 0.8331, 0.5402], ["Si", 0.9992, 0.3321, 0.5401], ["C", 0.1667, 0.5, 0.5257], ["C", 0.3333, 0.8333, 0.5257], ["C", 0.1667, 1.0, 0.5257], ["C", 0.3333, 0.3333, 0.5257], ["C", 0.5, 0.6667, 0.5257], ["C", 0.5, 0.1667, 0.5257], ["C", 0.6667, 0.5, 0.5257], ["C", 0.8333, 0.8333, 0.5257], ["C", 0.6667, 1.0, 0.5257], ["C", 0.8333, 0.3333, 0.5257], ["C", 0.0, 0.6667, 0.5257], ["C", 0.0, 0.1667, 0.5257], ["Si", 0.1667, 0.5, 0.4847], ["Si", 0.3333, 0.8333, 0.4847], ["Si", 0.1667, 1.0, 0.4847], ["Si", 0.3333, 0.3333, 0.4847], ["Si", 0.5, 0.6667, 0.4847], ["Si", 0.5, 0.1667, 0.4847], ["Si", 0.6667, 0.5, 0.4847], ["Si", 0.8333, 0.8333, 0.4847], ["Si", 0.6667, 1.0, 0.4847], ["Si", 0.8333, 0.3333, 0.4847], ["Si", 0.0, 0.6667, 0.4847], ["Si", 0.0, 0.1667, 0.4847], ["C", 0.1667, 0.6667, 0.471], ["C", 0.3333, 0.0, 0.471], ["C", 0.1667, 0.1667, 0.471], ["C", 0.3333, 0.5, 0.471], ["C", 0.5, 0.8333, 0.471], ["C", 0.5, 0.3333, 0.471], ["C", 0.6667, 0.6667, 0.471], ["C", 0.8333, 0.0, 0.471], ["C", 0.6667, 0.1667, 0.471], ["C", 0.8333, 0.5, 0.471], ["C", 0.0, 0.8333, 0.471], ["C", 0.0, 0.3333, 0.471], ["Si", 0.1667, 0.6667, 0.4301], ["Si", 0.3333, 0.0, 0.4301], ["Si", 0.1667, 0.1667, 0.4301], ["Si", 0.3333, 0.5, 0.4301], ["Si", 0.5, 0.8333, 0.4301], ["Si", 0.5, 0.3333, 0.4301], ["Si", 0.6667, 0.6667, 0.4301], ["Si", 0.8333, 0.0, 0.4301], ["Si", 0.6667, 0.1667, 0.4301], ["Si", 0.8333, 0.5, 0.4301], ["Si", 0.0, 0.8333, 0.4301], ["Si", 0.0, 0.3333, 0.4301], ["C", 1.0, 0.5, 0.4166], ["C", 0.1667, 0.8333, 0.4166], ["C", 0.0, 0.0, 0.4166], ["C", 0.1667, 0.3333, 0.4166], ["C", 0.3333, 0.6667, 0.4166], ["C", 0.3333, 0.1667, 0.4166], ["C", 0.5, 0.5, 0.4166], ["C", 0.6667, 0.8333, 0.4166], ["C", 0.5, 1.0, 0.4166], ["C", 0.6667, 0.3333, 0.4166], ["C", 0.8333, 0.6667, 0.4166], ["C", 0.8333, 0.1667, 0.4166], ["Si", 1.0, 0.5, 0.3756], ["Si", 0.1667, 0.8333, 0.3756], ["Si", 0.0, 0.0, 0.3756], ["Si", 0.1667, 0.3333, 0.3756], ["Si", 0.3333, 0.6667, 0.3756], ["Si", 0.3333, 0.1667, 0.3756], ["Si", 0.5, 0.5, 0.3756], ["Si", 0.6667, 0.8333, 0.3756], ["Si", 0.5, 1.0, 0.3756], ["Si", 0.6667, 0.3333, 0.3756], ["Si", 0.8333, 0.6667, 0.3756], ["Si", 0.8333, 0.1667, 0.3756], ["C", 0.1667, 0.6667, 0.3619], ["C", 0.3333, 0.0, 0.3619], ["C", 0.1667, 0.1667, 0.3619], ["C", 0.3333, 0.5, 0.3619], ["C", 0.5, 0.8333, 0.3619], ["C", 0.5, 0.3333, 0.3619], ["C", 0.6667, 0.6667, 0.3619], ["C", 0.8333, 0.0, 0.3619], ["C", 0.6667, 0.1667, 0.3619], ["C", 0.8333, 0.5, 0.3619], ["C", 0.0, 0.8333, 0.3619], ["C", 0.0, 0.3333, 0.3619], ["H", 0.1667, 0.6667, 0.3387], ["H", 0.3333, 0.0, 0.3387], ["H", 0.1667, 0.1667, 0.3387], ["H", 0.3333, 0.5, 0.3387], ["H", 0.5, 0.8333, 0.3387], ["H", 0.5, 0.3333, 0.3387], ["H", 0.6667, 0.6667, 0.3387], ["H", 0.8333, 0.0, 0.3387], ["H", 0.6667, 0.1667, 0.3387], ["H", 0.8333, 0.5, 0.3387], ["H", 0.0, 0.8333, 0.3387], ["H", 0.0, 0.3333, 0.3387], ["Si", 0.9979, 0.4964, 0.0001], ["Si", 0.1698, 0.8358, 0.9979], ["Si", 0.9991, 0.9957, 0.0], ["Si", 0.1642, 0.3322, 0.0003], ["Si", 0.337, 0.6659, 0.998], ["Si", 0.3344, 0.1758, 0.0006], ["Si", 0.5123, 0.5053, 0.0006], ["Si", 0.6707, 0.8336, 1.0], ["Si", 0.5014, 0.0035, 0.9995], ["Si", 0.6645, 0.3333, 0.001], ["Si", 0.8391, 0.6627, 0.0012], ["Si", 0.8345, 0.1643, 0.0], ["C", 0.1692, 0.6669, 0.0118], ["C", 0.3344, 0.004, 0.0124], ["C", 0.1636, 0.1656, 0.0136], ["C", 0.3369, 0.4997, 0.0122], ["C", 0.5015, 0.8338, 0.0122], ["C", 0.5014, 0.3361, 0.0149], ["C", 0.6742, 0.6707, 0.0142], ["C", 0.8348, 0.9991, 0.0137], ["C", 0.6684, 0.1664, 0.0135], ["C", 0.8339, 0.4967, 0.0147], ["C", 0.0041, 0.8329, 0.0134], ["C", 0.9998, 0.3321, 0.0139], ["Si", 0.1672, 0.6669, 0.0536], ["Si", 0.3332, 0.0006, 0.0539], ["Si", 0.1656, 0.1662, 0.0545], ["Si", 0.3338, 0.4999, 0.0539], ["Si", 0.5, 0.8333, 0.0539], ["Si", 0.5002, 0.3338, 0.055], ["Si", 0.6682, 0.6675, 0.0547], ["Si", 0.8335, 0.9997, 0.0545], ["Si", 0.667, 0.1665, 0.0543], ["Si", 0.8333, 0.4991, 0.0549], ["Si", 0.0011, 0.8334, 0.0543], ["Si", 0.9996, 0.3329, 0.0545], ["C", 0.1667, 0.5, 0.0681], ["C", 0.3333, 0.8333, 0.0681], ["C", 0.1667, 1.0, 0.0681], ["C", 0.3333, 0.3333, 0.0681], ["C", 0.5, 0.6667, 0.0681], ["C", 0.5, 0.1667, 0.0681], ["C", 0.6667, 0.5, 0.0681], ["C", 0.8333, 0.8333, 0.0681], ["C", 0.6667, 1.0, 0.0681], ["C", 0.8333, 0.3333, 0.0681], ["C", 0.0, 0.6667, 0.0681], ["C", 0.0, 0.1667, 0.0681], ["Si", 0.1667, 0.5, 0.1091], ["Si", 0.3333, 0.8333, 0.1091], ["Si", 0.1667, 1.0, 0.1091], ["Si", 0.3333, 0.3333, 0.1091], ["Si", 0.5, 0.6667, 0.1091], ["Si", 0.5, 0.1667, 0.1091], ["Si", 0.6667, 0.5, 0.1091], ["Si", 0.8333, 0.8333, 0.1091], ["Si", 0.6667, 1.0, 0.1091], ["Si", 0.8333, 0.3333, 0.1091], ["Si", 0.0, 0.6667, 0.1091], ["Si", 0.0, 0.1667, 0.1091], ["C", 0.1667, 0.6667, 0.1228], ["C", 0.3333, 0.0, 0.1228], ["C", 0.1667, 0.1667, 0.1228], ["C", 0.3333, 0.5, 0.1228], ["C", 0.5, 0.8333, 0.1228], ["C", 0.5, 0.3333, 0.1228], ["C", 0.6667, 0.6667, 0.1228], ["C", 0.8333, 0.0, 0.1228], ["C", 0.6667, 0.1667, 0.1228], ["C", 0.8333, 0.5, 0.1228], ["C", 0.0, 0.8333, 0.1228], ["C", 0.0, 0.3333, 0.1228], ["Si", 0.1667, 0.6667, 0.1637], ["Si", 0.3333, 0.0, 0.1637], ["Si", 0.1667, 0.1667, 0.1637], ["Si", 0.3333, 0.5, 0.1637], ["Si", 0.5, 0.8333, 0.1637], ["Si", 0.5, 0.3333, 0.1637], ["Si", 0.6667, 0.6667, 0.1637], ["Si", 0.8333, 0.0, 0.1637], ["Si", 0.6667, 0.1667, 0.1637], ["Si", 0.8333, 0.5, 0.1637], ["Si", 0.0, 0.8333, 0.1637], ["Si", 0.0, 0.3333, 0.1637], ["C", 1.0, 0.5, 0.1772], ["C", 0.1667, 0.8333, 0.1772], ["C", 0.0, 0.0, 0.1772], ["C", 0.1667, 0.3333, 0.1772], ["C", 0.3333, 0.6667, 0.1772], ["C", 0.3333, 0.1667, 0.1772], ["C", 0.5, 0.5, 0.1772], ["C", 0.6667, 0.8333, 0.1772], ["C", 0.5, 1.0, 0.1772], ["C", 0.6667, 0.3333, 0.1772], ["C", 0.8333, 0.6667, 0.1772], ["C", 0.8333, 0.1667, 0.1772], ["Si", 1.0, 0.5, 0.2182], ["Si", 0.1667, 0.8333, 0.2182], ["Si", 0.0, 0.0, 0.2182], ["Si", 0.1667, 0.3333, 0.2182], ["Si", 0.3333, 0.6667, 0.2182], ["Si", 0.3333, 0.1667, 0.2182], ["Si", 0.5, 0.5, 0.2182], ["Si", 0.6667, 0.8333, 0.2182], ["Si", 0.5, 1.0, 0.2182], ["Si", 0.6667, 0.3333, 0.2182], ["Si", 0.8333, 0.6667, 0.2182], ["Si", 0.8333, 0.1667, 0.2182], ["C", 0.1667, 0.6667, 0.2319], ["C", 0.3333, 0.0, 0.2319], ["C", 0.1667, 0.1667, 0.2319], ["C", 0.3333, 0.5, 0.2319], ["C", 0.5, 0.8333, 0.2319], ["C", 0.5, 0.3333, 0.2319], ["C", 0.6667, 0.6667, 0.2319], ["C", 0.8333, 0.0, 0.2319], ["C", 0.6667, 0.1667, 0.2319], ["C", 0.8333, 0.5, 0.2319], ["C", 0.0, 0.8333, 0.2319], ["C", 0.0, 0.3333, 0.2319], ["H", 0.1667, 0.6667, 0.2551], ["H", 0.3333, 0.0, 0.2551], ["H", 0.1667, 0.1667, 0.2551], ["H", 0.3333, 0.5, 0.2551], ["H", 0.5, 0.8333, 0.2551], ["H", 0.5, 0.3333, 0.2551], ["H", 0.6667, 0.6667, 0.2551], ["H", 0.8333, 0.0, 0.2551], ["H", 0.6667, 0.1667, 0.2551], ["H", 0.8333, 0.5, 0.2551], ["H", 0.0, 0.8333, 0.2551], ["H", 0.0, 0.3333, 0.2551], ["La", 0.9427, 0.6736, 0.7318], ["O", 0.7086, 0.4737, 0.7277], ["O", 0.1556, 0.6599, 0.7323], ["La", 0.355, 0.8071, 0.8569], ["O", 0.3428, 0.8536, 0.9055], ["O", 0.6781, 0.8342, 0.9639], ["La", 0.4003, 0.8242, 0.7313], ["O", 0.3341, 0.0295, 0.846], ["Dy", 0.5197, 0.7048, 0.6624], ["La", 0.8135, 0.7671, 0.9341], ["O", 0.0009, 0.0285, 0.6289], ["O", 0.1783, 0.8417, 0.962], ["O", 0.7743, 0.1619, 0.7397], ["O", 0.5562, 0.2308, 0.6853], ["La", 0.6159, 0.1948, 0.8596], ["O", 0.8534, 0.6531, 0.9661], ["La", 0.5698, 0.7595, 0.7934], ["O", 0.3622, 0.5191, 0.6913], ["La", 0.9725, 0.9083, 0.7958], ["La", 0.5681, 0.9041, 0.9289], ["La", 0.3419, 0.0613, 0.9319], ["O", 0.5642, 0.5372, 0.7793], ["O", 0.969, 0.4561, 0.9015], ["O", 0.5617, 0.377, 0.8429], ["Dy", 0.3204, 0.3232, 0.6597], ["O", 0.339, 0.3344, 0.7406], ["O", 0.6351, 0.255, 0.7826], ["O", 0.2699, 0.2363, 0.9044], ["La", 0.3038, 0.3742, 0.7922], ["Dy", 0.1864, 0.1102, 0.8638], ["O", 0.188, 0.8431, 0.6311], ["O", 0.6758, 0.8304, 0.6293], ["O", 0.9856, 0.4901, 0.6307], ["La", 0.8993, 0.8522, 0.6628], ["O", 0.3948, 0.6157, 0.8275], ["O", 0.0094, 0.415, 0.6894], ["O", 0.974, 0.6917, 0.6827], ["O", 0.2133, 0.1074, 0.7814], ["La", 0.0661, 0.4199, 0.8614], ["O", 0.7695, 0.1369, 0.6277], ["O", 0.1503, 0.1951, 0.6929], ["O", 0.6518, 0.3321, 0.9662], ["O", 0.6716, 0.6469, 0.6855], ["La", 0.162, 0.6209, 0.7893], ["O", 0.7487, 0.7357, 0.8242], ["La", 0.1608, 0.4177, 0.7251], ["La", 0.0095, 0.142, 0.9302], ["O", 0.3433, 0.6611, 0.9617], ["O", 0.8402, 0.3284, 0.8339], ["Dy", 0.8087, 0.9769, 0.7308], ["O", 0.625, 0.7242, 0.8972], ["O", 0.3439, 0.1665, 0.6306], ["Dy", 0.2213, 0.1065, 0.7323], ["O", 0.9892, 0.9825, 0.964], ["La", 0.7282, 0.5054, 0.8072], ["La", 0.4038, 0.0685, 0.795], ["La", 0.154, 0.6423, 0.9316], ["O", 0.171, 0.3331, 0.6304], ["O", 0.5654, 0.169, 0.9062], ["O", 0.6517, 0.3146, 0.628], ["O", 0.5409, 0.5256, 0.9656], ["O", 0.8114, 0.9914, 0.6844], ["O", 0.9881, 0.9208, 0.7373], ["O", 0.0743, 0.3634, 0.7802], ["O", 0.9893, 0.4843, 0.9647], ["O", 0.427, 0.8497, 0.6802], ["La", 0.8298, 0.1974, 0.7919], ["O", 0.6048, 0.974, 0.8393], ["O", 0.1378, 0.6378, 0.8392], ["O", 0.3959, 0.0541, 0.7396], ["O", 0.8246, 0.6584, 0.6291], ["O", 0.5004, 0.0096, 0.9636], ["O", 0.7913, 0.0736, 0.9027], ["La", 0.1565, 0.6516, 0.6636], ["O", 0.3313, 0.2024, 0.9657], ["O", 0.6037, 0.7859, 0.737], ["O", 0.1557, 0.3312, 0.9642], ["Dy", 0.6242, 0.2412, 0.7325], ["O", 0.2807, 0.5462, 0.893], ["La", 0.359, 0.4451, 0.9372], ["La", 0.7461, 0.4799, 0.666], ["La", 0.9512, 0.2128, 0.6612], ["O", 0.8067, 0.9718, 0.7807], ["O", 0.9638, 0.6735, 0.7837], ["La", 0.7877, 0.9178, 0.8638], ["O", 0.9949, 0.0406, 0.8363], ["O", 0.2405, 0.3194, 0.8439], ["O", 0.343, 0.6701, 0.6298], ["O", 0.3442, 0.5877, 0.7594], ["O", 0.4926, 0.5005, 0.6315], ["O", 0.3799, 0.8479, 0.7864], ["Dy", 0.5352, 0.5489, 0.7294], ["La", 0.4543, 0.51, 0.8646], ["O", 0.8363, 0.1564, 0.9642], ["La", 0.7847, 0.3045, 0.9346], ["La", 0.4977, 0.0703, 0.6508], ["O", 0.9933, 0.9589, 0.8964]]}, "definitions": "The barrier for holes is the channel's valence edge less the insulator's, and that for electrons is the insulator's conduction edge less the channel's. By our own rule, the glass's valence edge passes over one filled level for every 20 anions, which in oxides usually puts it 0.2 to 0.7 eV under the highest, and with nitrogen can put it further. Its conduction edge passes over up to as many empty levels that are spread over fewer than ten atoms.", "notes_on_the_results": {"caveats": ["Half or more of this design's stacks partly crystallised, so its mean barriers aren't those of a wholly amorphous insulator."]}, "run_times": ["r²SCAN and HSE06 on the channel's crystal in our DFT code (8 atoms): 8 s on 16 vCPUs (Intel Xeon).", "melt, quench and vibrations of the glass with PET-MAD, 6 runs (90 atoms): 1,246 to 1,771 s each on 4 vCPUs (AMD EPYC).", "r²SCAN relaxation of the glass in our DFT code, 6 runs (90 atoms): 284 to 1,079 s each on 16 vCPUs (Intel Xeon).", "levels of the glass in our DFT code, once with HSE06 and twice with dielectric-dependent PBE0, 6 runs (90 atoms): 351 to 621 s each on 16 vCPUs (Intel Xeon).", "melt and quench of the insulator on the channel with PET-MAD, 10 runs (265 atoms): 593 to 5,757 s each on 16 vCPUs (AMD EPYC, Intel Xeon).", "r²SCAN relaxation of the stack in our DFT code, 10 runs (361 atoms): 213 to 1,081 s each on 16 vCPUs (Intel Xeon)."]}